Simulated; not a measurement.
{"formula": "Rb2VCl4", "space_group": "I4/mmm", "property": "effective masses", "method": {"name": "r²SCAN+U+rVV10 without spin–orbit coupling or phonons, as the bare bands' conductivity masses, averaged over each edge's carriers at 300 K", "program": "The DFT code and BoltzTraP2 26.3.1"}, "notes": ["A carrier's mass is the harmonic mean over directions.", "The distance to the next band is the least at one k-point, among the states within 0.1 eV of the edge.", "The moments are held in their order, which a real crystal may have lost at 300 K. Another order, even of nearly the same energy, can halve or double a heavy mass.", "Values are capped at 50 mₑ. A heavier mass is only rough, and the interpolation's noise can make it far too light.", "These masses can depend strongly on the U, and with the same U two codes differed by a quarter in one of our tests. Real carriers in such a crystal may hop as small polarons, which are left out.", "The remaining notes are on the crystal's structure and ground state.", "In our tests on five chlorides and bromides, the gap in r²SCAN with a U was up to 1.5 eV too narrow.", "r²SCAN+U+rVV10 can choose the wrong magnetic order, or give one to a crystal that really has none."], "caution": "Some of these results are doubtful; see the notes after them.", "structure": {"cell": {"a": 4.943, "c": 16.064}, "sites": [["Rb", "4e", 0, 0, 0.3575], ["V", "2a", 0, 0, 0], ["Cl", "4c", 0, 0.5, 0], ["Cl", "4e", 0, 0, 0.1563]], "relaxed_in": "r²SCAN+U+rVV10 (U = 1 eV on V)", "starting_structure": "a calculated one from the Alexandria database"}, "values": {"electron_mass_mₑ": 1.4, "electron_masses_by_direction_mₑ": {"in the ab plane": 0.95, "along c": "over 50"}, "electron_density_of_states_mass_mₑ": 2.9, "effective_density_of_conduction_states_at_300_K_per_cm3": 1.2e+20, "distance_to_the_next_conduction_band_of_its_spin_eV": 0.22, "hole_mass_mₑ": 7.9, "hole_masses_by_direction_mₑ": {"in the ab plane": 5.5, "along c": "over 50"}, "hole_density_of_states_mass_mₑ": 9.0, "effective_density_of_valence_states_at_300_K_per_cm3": 6.8e+20, "distance_to_the_next_valence_band_of_its_spin_eV": 0.0}, "ground_state": {"method": "r²SCAN+U+rVV10", "program": "dft", "energy_above_hull_meV_per_atom": 9, "magnetic_order": "antiferromagnetic"}, "notes_on_the_results": {"notes": ["Electrons: 0.95 mₑ in the ab plane and 13000 along c, with a harmonic mean of 1.43. Their density-of-states mass, with all bands and valleys, is 2.91 mₑ. At the edge's own wavevector, the next band of its spin lies 0.40 eV higher. Among the states within 0.1 eV of the edge, that vertical distance falls to about 0.22 eV.", "Holes: 5.48 mₑ in the ab plane and 80 along c, with a harmonic mean of 7.94. Their density-of-states mass, with all bands and valleys, is 9.00 mₑ. At the edge's own wavevector, the next band of its spin lies 0.09 eV lower. Among the states within 0.1 eV of the edge, that vertical distance falls to zero.", "The magnetic cell is twice as large as the crystal's primitive cell. That folds the bands, so the next band can be the same one, brought from another wavevector."], "on_the_method": {"known_error": "We have no test on magnets or on bands as narrow as its holes', whose masses depend strongly on the functional and the U, and whose real carriers often hop as small polarons."}}, "run_times": {"this_property": ["r²SCAN+U+rVV10 single point with band energies, 5 runs (14 atoms, 120 k-points, spin-polarised): from 26 s (bands at 36 k-points) to 72 s (bands at 320 k-points) on 16 vCPUs (Intel Xeon), summing to 4.3 min.", "BoltzTraP2, band interpolation and Boltzmann transport (14 atoms, 10 bands, 473 irreducible k-points): 5 s on 4 vCPUs (AMD EPYC).", "Together these used 69 vCPU-minutes."]}}